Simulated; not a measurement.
{"formula": "Ag5InF8", "space_group": "I-4", "property": "spin–orbit splittings at the band edges", "method": {"name": "r²SCAN with spin–orbit coupling", "program": "dft", "known_error": "In our tests on 11 semiconductors with no atom heavier than tellurium, r²SCAN's split-off energies were typically 5% under the measured ones (in Carrier and Wei, arXiv:cond-mat/0403409), while its gaps are usually too narrow, and its spin splittings have had only one test against measurement (Sakano et al., arXiv:1205.3005)."}, "notes": ["The bands, and so the gap, were made self-consistent with spin–orbit coupling, with no atom moved.", "Coordinates of k are in the reciprocal axes of the conventional cell.", "The remaining notes are on the crystal's structure and ground state.", "r²SCAN puts Cu's and Ag's filled d levels too high, so such a compound's gap is typically 1 to 2 eV too narrow, and can close."], "caution": "The crystal's structure or ground state is in some doubt; see the notes after the results.", "values": {"r²SCAN_gap_without_the_coupling_eV": 0.56, "r²SCAN_gap_with_the_coupling_eV": 0.52, "valence_top_at": "zone-boundary point k = (0.5, 0.5, 0.5)", "conduction_bottom_at": "Γ", "valence_spin_splitting_meV": 12, "conduction_spin_splitting_meV": 0, "conduction_spin_splitting_coefficient_α_eV_Å": "under 0.05"}, "structure": {"cell": {"a": 7.119, "c": 7.281}, "sites": [["Ag", "2a", 0, 0, 0], ["Ag", "8g", 0.0956, 0.2536, 0.6638], ["In", "2c", 0, 0.5, 0.25], ["F", "8g", 0.0533, 0.3268, 0.995], ["F", "8g", 0.0703, 0.2185, 0.3309]], "relaxed_in": "r²SCAN", "starting_structure": "a guess, made by putting other elements into another crystal's structure, and relaxing or resizing it with learned potentials"}, "ground_state": {"method": "r²SCAN", "program": "dft", "energy_above_hull_meV_per_atom": 14, "magnetic_order": "none"}, "notes_on_the_results": {"notes": ["Without the coupling, neither edge is a threefold level that lies clear of the other bands, so no split-off energy is given.", "Spins at the valence edge: the band's two branches lie 12 meV apart, with their spins along [0 0 1]. The edge is a valley away from the k-points at which time reversal makes them meet, so it has no linear coefficient.", "Spins at the conduction edge: the band's two branches lie within 1 meV of each other. Near Γ they have no splitting that is linear in k, or one with a coefficient under 0.05 eV Å. The fit gives about 0.011, which is too small to be resolved here.", "The remaining notes are on the crystal's structure and ground state.", "Learned potentials relaxed some other structures of this formula and put them higher, and DFT didn't calculate them, so one may still be lower."]}, "run_times": {"this_property": ["r²SCAN+SOC single point with band energies (14 atoms, 96 k-points, with a search for the band edges over many further k-points): 33 s on 16 vCPUs (AMD EPYC)."]}}